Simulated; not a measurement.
{"material": "Au₂Pb on ZnO(0001)", "family": "contacts to zinc oxide and gallium oxide", "design": {"semiconductor": "ZnO", "face": "(0001)", "contact": "Au2Pb"}, "name": "Au₂Pb on ZnO(0001)", "semiconductor": "ZnO", "semiconductor_face": "(0001)", "contact": "Au2Pb", "contact_structure": "relaxed from COD 1510457", "contact_space_group": "Fd-3m", "spin": "none, so any magnetic order is left out", "terminating_element": null, "segregated_element": null, "method": "Periodic cells of alternating semiconductor and contact, each with two interfaces and its own orientation of the contact, which takes the strain. The learned potential PET-MAD chose each cell's endings and arrangement. Our DFT code then relaxed all but the semiconductor's middle in r²SCAN (PAW, 480 eV). A barrier joins r²SCAN's Fermi level to the bulk's HSE06 band edges through the electrostatic potential in that middle, with spin–orbit coupling in the valence edge. It is the named face's, and the interface energy is the mean of that face's and the opposite one's. The interface energy is against the bulk semiconductor and the strained contact, whose strain energy is the learned potential's, at the chemical potentials given, which are in the middle of any range that is left free, and against the pure element for any added atoms. That with no reservoir has each cell at the potentials that favour it least, of those that the two crystals allow. A relaxation has settled once its forces are under 0.12 eV/Å and the next step promises under 0.03 eV, or once they are under 0.35 eV/Å and two steps have gained under 0.03 eV.", "check_against_measurements": {"summary": "This method failed its comparison with measurements on such contacts. Against published electron barriers of 28 contacts on ZnO and β-Ga₂O₃, it was 0.57 eV off (root mean square), and 0.28 eV too low on average. The difference between two contacts was 0.75 eV off, which is worse than the 0.25 eV of predicting none, as it makes barriers vary with the metal far more than measured ones do. Compounds and interface energies are unchecked. That comparison came before the search was made to favour stoichiometric faces, and a rerun of most of its cases was still worse than predicting none. The calculated gaps of ZnO and β-Ga₂O₃ are only 2.50 and 4.19 eV, against a measured 3.35 (as quoted in Allen's thesis, University of Canterbury, 2008) and 4.88 (as quoted by Mock et al., Physical Review B 96, 245205, 2017), so hole barriers are probably too low. So these values are this method's, and aren't known to be a real contact's.", "properties": {}}, "notes": ["with one cell, the barrier is that of the arrangement found, and another search could give a different one", "on this polar face the barrier is rough, as the potential's slope in the semiconductor's middle is followed in a straight line to the face", "every interface is clean and at 0 K; the search lets the outer 3 to 4 Å of each crystal mix, which for a reactive metal can take up most or all of the contact, as that may be only 11 Å thick", "the search is short and can miss the lowest arrangement, and the barriers have no image lowering or band bending", "the k-mesh is shifted to leave out the zone's centre, so states at a band's very edge aren't sampled; a negative barrier means that the Fermi level lies in the band, and its size is rough", "VASP supplied the band edges' small steps from the k-mesh to the true extrema, and the spin–orbit shift", "in choosing the cells, any more or less O than a stoichiometric face has was priced at whichever end of the semiconductor's range of chemical potentials favours it least", "the search could add or remove outer atoms, so the element that meets the contact needn't be the one that usually ends this face"], "caution": "Some of these results are doubtful; see the notes after them.", "electron_barrier_eV": -0.03, "hole_barrier_eV": 2.53, "hse06_band_gap_eV": 2.5, "interface_energy_J_per_m2": 0.71, "interface_energy_with_no_reservoir_J_per_m2": 0.75, "values_are": "means over the cells", "cells_without_a_result": 0, "barrier_standard_error_eV": 0.27, "barrier_standard_error_is": "from the 0.27 eV by which such a contact's cells usually scatter", "chemical_potentials_against_the_elements_eV": {"Zn": -1.64, "O": -1.64, "Au": -0.04, "Pb": -0.09}, "cells": [{"contact_face": "(111)", "contact_strains_percent": [-1.4, -1.4], "area_angstrom2": 27.3, "formula": "Au11O27Pb7Zn27", "electron_barrier_eV": -0.03, "hole_barrier_eV": 2.53, "interface_energy_J_per_m2": 0.71, "rough_electron_barrier_at_the_opposite_face_eV": 1.19, "k_mesh": [6, 6, 1], "largest_force_eV_per_angstrom": 0.056, "relaxation_settled": true, "thickest_mixed_layer_angstrom": 0.0, "contact_atoms": 18, "contact_atoms_over_3.6_angstrom_from_the_semiconductors": 13, "structure_from_the_learned_potential": {"lattice_angstrom": [[0.0, 5.61, 0.0], [-4.858, -2.805, 0.0], [-1.672, -0.907, 38.827]], "species": ["Au", "Au", "Au", "Pb", "Pb", "Pb", "O", "O", "O", "Zn", "Zn", "Zn", "O", "O", "O", "Zn", "Zn", "Zn", "O", "O", "O", "Zn", "Zn", "Zn", "O", "O", "O", "Zn", "Zn", "Zn", "O", "O", "O", "Zn", "Zn", "Zn", "O", "O", "O", "Zn", "Zn", "Zn", "O", "O", "O", "Zn", "Zn", "Zn", "O", "O", "O", "Zn", "Zn", "Zn", "O", "O", "O", "Zn", "Zn", "Zn", "Au", "Au", "Au", "Pb", "Au", "Pb", "Au", "Au", "Au", "Pb", "Au", "Pb"], "cartesian_positions_angstrom": [[-2.381, 1.343, -16.187], [-2.418, 4.164, -16.183], [-4.814, -0.02, -16.163], [-4.832, 2.757, -14.605], [-3.218, -0.041, -13.021], [-1.602, 2.764, -13.01], [-3.238, 0.002, -10.705], [-1.619, 2.807, -10.702], [-4.86, 2.811, -10.767], [-3.295, 1.9, -10.119], [-4.856, -0.993, -10.111], [-1.567, 4.708, -10.116], [-3.238, 1.872, -8.13], [-1.618, 4.676, -8.128], [-4.857, -0.933, -8.125], [-4.858, 2.805, -7.508], [-1.62, 2.806, -7.519], [-3.238, 0.002, -7.518], [-3.238, 0.002, -5.53], [0.0, 0.002, -5.525], [-1.62, 2.807, -5.53], [-0.0, 1.872, -4.912], [-1.621, 4.675, -4.912], [-3.238, 1.87, -4.912], [0.0, 1.87, -2.929], [-1.619, 4.675, -2.929], [-3.239, 1.87, -2.929], [-3.239, 0.0, -2.296], [0.0, 0.0, -2.296], [-1.619, 2.805, -2.296], [-3.239, 0.0, -0.316], [0.0, 0.0, -0.316], [-1.619, 2.805, -0.316], [0.0, 1.87, 0.316], [-1.619, 4.675, 0.316], [-3.239, 1.87, 0.316], [0.0, 1.87, 2.296], [-1.619, 4.675, 2.296], [-3.239, 1.87, 2.296], [-3.239, 0.0, 2.929], [0.0, 0.0, 2.929], [-1.619, 2.805, 2.929], [-3.239, 0.006, 4.919], [0.005, -0.004, 4.919], [-1.626, 2.801, 4.919], [-0.001, 1.868, 5.507], [-1.62, 4.673, 5.509], [-3.24, 1.868, 5.542], [-4.859, -0.937, 7.501], [-1.62, -0.937, 7.504], [-3.24, 1.868, 7.551], [-3.241, -0.026, 8.107], [-0.021, 0.01, 8.107], [-1.6, 2.813, 8.107], [-0.017, 0.007, 10.112], [-3.241, -0.021, 10.112], [-1.608, 2.811, 10.112], [-3.243, 1.865, 10.513], [-1.623, 4.672, 10.85], [-4.863, -0.939, 10.888], [-0.741, 3.3, 13.105], [-0.872, 0.516, 13.112], [-3.253, -1.006, 13.113], [-3.242, 1.881, 14.75], [-1.618, 4.668, 15.475], [-4.862, -0.922, 16.159], [-2.432, 0.486, 17.815], [-4.857, 1.88, 17.836], [-2.436, 3.285, 17.843], [-4.857, -0.928, 19.638], [-3.23, 1.865, 20.225], [-1.618, 4.681, 20.828]]}, "structure_relaxed_in_r2scan": {"lattice_angstrom": [[0.0, 5.61, 0.0], [-4.858, -2.805, 0.0], [-1.661, -0.889, 38.771]], "species": ["Au", "Au", "Au", "Pb", "Pb", "Pb", "O", "O", "O", "Zn", "Zn", "Zn", "O", "O", "O", "Zn", "Zn", "Zn", "O", "O", "O", "Zn", "Zn", "Zn", "O", "O", "O", "Zn", "Zn", "Zn", "O", "O", "O", "Zn", "Zn", "Zn", "O", "O", "O", "Zn", "Zn", "Zn", "O", "O", "O", "Zn", "Zn", "Zn", "O", "O", "O", "Zn", "Zn", "Zn", "O", "O", "O", "Zn", "Zn", "Zn", "Au", "Au", "Au", "Pb", "Au", "Pb", "Au", "Au", "Au", "Pb", "Au", "Pb"], "cartesian_positions_angstrom": [[-2.354, 1.342, -16.163], [-2.439, 4.161, -16.148], [-4.816, 0.024, -16.125], [-4.824, 2.79, -14.432], [-3.203, 0.004, -13.054], [-1.607, 2.779, -12.999], [-3.24, -0.007, -10.744], [-1.619, 2.798, -10.709], [-4.859, 2.799, -10.768], [-3.294, 1.887, -10.123], [-4.851, -1.0, -10.122], [-1.573, 4.703, -10.121], [-3.238, 1.865, -8.136], [-1.621, 4.673, -8.134], [-4.856, -0.936, -8.134], [-4.858, 2.802, -7.516], [-1.619, 2.802, -7.525], [-3.239, -0.002, -7.518], [-3.239, -0.001, -5.53], [0.0, -0.001, -5.529], [-1.619, 2.804, -5.534], [-0.001, 1.87, -4.917], [-1.62, 4.673, -4.917], [-3.238, 1.869, -4.917], [0.0, 1.87, -2.929], [-1.619, 4.675, -2.929], [-3.239, 1.87, -2.929], [-3.239, 0.0, -2.296], [0.0, 0.0, -2.296], [-1.619, 2.805, -2.296], [-3.239, 0.0, -0.316], [0.0, 0.0, -0.316], [-1.619, 2.805, -0.316], [0.0, 1.87, 0.316], [-1.619, 4.675, 0.316], [-3.239, 1.87, 0.316], [0.0, 1.87, 2.296], [-1.619, 4.675, 2.296], [-3.239, 1.87, 2.296], [-3.239, 0.0, 2.929], [0.0, 0.0, 2.929], [-1.619, 2.805, 2.929], [-3.24, 0.006, 4.911], [0.005, -0.004, 4.911], [-1.626, 2.801, 4.911], [-0.001, 1.869, 5.513], [-1.62, 4.674, 5.514], [-3.24, 1.869, 5.552], [-4.86, -0.936, 7.493], [-1.621, -0.936, 7.495], [-3.24, 1.868, 7.545], [-3.241, -0.028, 8.129], [-0.024, 0.012, 8.128], [-1.598, 2.816, 8.129], [-0.019, 0.011, 10.114], [-3.242, -0.022, 10.115], [-1.605, 2.814, 10.115], [-3.242, 1.868, 10.523], [-1.62, 4.677, 10.891], [-4.862, -0.937, 10.909], [-0.722, 3.315, 13.107], [-0.892, 0.526, 13.131], [-3.245, -1.031, 13.113], [-3.264, 1.841, 14.744], [-1.627, 4.649, 15.5], [-4.87, -0.938, 16.145], [-2.44, 0.479, 17.825], [-4.87, 1.871, 17.86], [-2.449, 3.278, 17.844], [-4.852, -0.918, 19.653], [-3.217, 1.877, 20.208], [-1.606, 4.702, 20.857]]}}], "notes_on_the_results": {"notes": ["at electron barriers under 0.37 eV the Fermi level is inside r²SCAN's own conduction band, whose electrons may hold the barrier up"]}, "run_times": ["structure search with the learned potential PET-MAD (72 atoms): 346 s on 16 vCPUs (Intel Xeon).", "r²SCAN relaxation in our DFT code (72 atoms): 303 s on 16 vCPUs (Intel Xeon).", "r²SCAN single point in our DFT code (72 atoms): 189 s on 16 vCPUs (AMD EPYC)."]}